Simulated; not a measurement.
{"formula": "Hg2BrCl", "space_group": "I4mm", "property": "relaxed structure and formation energy", "method": {"name": "r²SCAN+rVV10", "program": "dft", "known_error": "On crystals of molecules or chains in our tests, it missed measured formation enthalpies by 0.07 eV per atom and volumes by 3% on average. Its competing phases and elements may have used any of our builds. Put on one zero, their energies agreed within 0.13 meV per atom in nine of ten, but about one magnetic run in fifty ended in another state."}, "notes": ["A learned potential took the relaxation's first steps, and DFT finished it. No distortion of lower symmetry was looked for, except any that an order of spins or orbitals brings, so the crystal may be unstable against one.", "The values with spin–orbit coupling rest on a further run, with no atom moved. All the others leave it out.", "The hull is built from a list of measured and predicted phases of these elements, in the same method. Most of those were relaxed by a learned potential and then loosely by DFT, which in a few left the potential's cell as it was.", "The cohesive energy is relative to free atoms, and not to free molecules.", "A label such as Hg1 counts that element's sites, in the structure's order.", "The formation energy is relative to solid Hg, solid Br₂ and Cl₂ molecules.", "Our list of phases has no other structure of this formula, so none was compared.", "In a crystal of molecules, the gap in r²SCAN+rVV10 was typically 35 to 45% narrower than by G₀W₀ in our tests."], "values": {"formation_energy_eV_per_atom": -0.612, "energy_above_hull_meV_per_atom": 3, "cohesive_energy_eV_per_atom": 1.68, "band_gap_eV": 2.39, "gap_is_direct": false, "least_direct_gap_eV": 3.18, "density_g_per_cm3": 7.55, "volume_Å3_per_atom": 28.41, "magnetic_order": "none", "formation_energy_with_spin_orbit_eV_per_atom": -0.603, "band_gap_with_spin_orbit_eV": 2.38, "least_direct_gap_with_spin_orbit_eV": 3.18, "dimensions_of_bonding": 0, "is_polar": true, "nearest_neighbours_Å": {"Hg–Cl": 2.46, "Hg–Br": 2.57, "Hg–Hg": 2.57}, "neighbours": {"Hg1": "1 Cl at 2.46 Å, 1 Hg at 2.57 Å (Cl–Hg–Hg 180°) and 4 Br at 3.22 Å", "Hg2": "1 Hg at 2.57 Å and 1 Br at 2.57 Å (Hg–Hg–Br 180°)", "Br": "5 Hg (1 at 2.57 and 4 at 3.22 Å)", "Cl": "1 Hg at 2.46 Å"}, "lowest_mixture_of_other_formulas": [{"formula": "HgBr", "space_group": "I4/mmm", "share_of_atoms": 0.5, "formation_energy_eV_per_atom": -0.492, "structure_is_from": "the Materials Project"}, {"formula": "HgCl", "space_group": "I4/mmm", "share_of_atoms": 0.5, "formation_energy_eV_per_atom": -0.738, "structure_is_from": "the Materials Project"}], "energy_above_that_mixture_meV_per_atom": 3}, "structure": {"cell": {"a": 4.522, "c": 11.117}, "sites": [["Hg", "2a", 0, 0, 0], ["Hg", "2a", 0, 0, 0.231], ["Br", "2a", 0, 0, 0.4624], ["Cl", "2a", 0, 0, 0.7786]], "relaxed_in": "r²SCAN+rVV10", "before_relaxation": {"source": "a calculated one from the Open Quantum Materials Database", "space_group": "I4mm", "cell": {"a": 4.763, "c": 11.186}, "sites": [["Hg", "2a", 0, 0, 0], ["Hg", "2a", 0, 0, 0.2342], ["Br", "2a", 0, 0, 0.4653], ["Cl", "2a", 0, 0, 0.7801]]}}, "notes_on_the_results": {"notes": ["Through its 4 Br and 1 Cl, Hg1 shares edges with 4 Hg, and corners with 8 Hg (Hg–Br–Hg 97 to 165°). Through its 1 Br, Hg2 shares corners with 4 Hg (Hg–Br–Hg 97°).", "The strongest bonds, judged by their lengths, form separate Hg₂BrCl groups, and the shortest contact between those is Hg–Br at 3.22 Å.", "No moments survive from a start with parallel spins.", "The band gap is indirect, from a point near k = (0.46, 0, 0) to a point near k = (0, 0, 0.63). The least direct gap lies at a point near k = (0.02, 0.02, 0.73). Here k is in the reciprocal axes of the conventional cell."]}, "run_times": {"relaxation_and_ground_state": ["The learned potential PET-MAD, first guess at the structure, which DFT may not use (4 atoms): 9 s on 4 vCPUs (AMD EPYC).", "r²SCAN+rVV10 single point, 2 runs (4 atoms, 75 k-points): 8 s and 9 s (spin-polarised) on 4 vCPUs (Intel Xeon).", "r²SCAN+rVV10 relaxation, 2 runs (4 atoms): 9 s (75 k-points, 7 steps) and 11 s (400 k-points, 2 steps) on 4 vCPUs (Intel Xeon).", "r²SCAN+rVV10 single point with band energies, 3 runs (4 atoms, 75 k-points): from 7 s (bands at 40 k-points) to 15 s (bands at 37 k-points) on 4 vCPUs (Intel Xeon), summing to 31 s.", "r²SCAN+rVV10+SOC single point with band energies (4 atoms, 75 k-points, bands at 11 k-points): 17 s on 4 vCPUs (Intel Xeon).", "Together these used 6.3 vCPU-minutes."]}}